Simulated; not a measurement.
{"formula": "Ba6AuIn", "space_group": "R-3", "property": "magnetic moments under pressure", "method": {"name": "r²SCAN, from cells of slightly less and more volume with the shape and atoms relaxed, at 0 K", "program": "dft", "known_error": "In our tests of r²SCAN on three strongly magnetic metals, the net moment's fall with pressure was within 12% of the measured one in two of them, but three times too small in YFe₂, and in 29 crystals whose d ln m/d ln V was 1 or more, another meta-GGA found no magnetic order in half, and typically differed by a factor of two in the rest."}, "notes": ["The values leave out spin–orbit coupling."], "caution": "The crystal's structure or ground state is in some doubt; see the notes after the results.", "values": {"log_moment_slope_with_log_volume": 0.4, "hydrostatic_bulk_modulus_GPa": 11.4}, "structure": {"cell": {"a": 8.326, "c": 23.15}, "sites": [["Ba", "18f", 0.0058, 0.3526, 0.584], ["Au", "3a", 0, 0, 0], ["In", "3b", 0, 0, 0.5]], "relaxed_in": "r²SCAN", "starting_structure": "a calculated one from the Alexandria database"}, "ground_state": {"method": "r²SCAN", "program": "dft", "energy_above_hull_meV_per_atom": 89, "magnetic_order": "antiferromagnetic"}, "notes_on_the_results": {"notes": ["With 2% less and more volume (steps of 0.02 in ln V), and the shape and atoms relaxed, in the same magnetic order, the pressure changes by +0.24 and −0.22 GPa, which is a bulk modulus of 11.4 GPa. Each 1% of volume changes a by 0.34% and c by 0.33%.", "The integral of the spin density's size, which is 0.44 μB per atom, changes by −0.82% when squeezed and by +0.78% when stretched, so d ln m/d ln V is 0.40.", "The remaining notes are on the crystal's structure and ground state.", "Only some starts reach its moments, and DFT often gives such a metal moments that the real one lacks, so this one's may not be real."]}, "run_times": {"this_property": ["r²SCAN relaxation in a fixed cell, 5 runs (16 atoms, 108 k-points, spin-polarised): from 68 s (1 step) to 3.6 min (3 steps) on 16 vCPUs (Intel Xeon), summing to 13 min."]}}